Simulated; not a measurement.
{"formula": "Cs5P2I", "space_group": "I4/mcm", "property": "spin–orbit splittings at the band edges", "method": {"name": "r²SCAN with spin–orbit coupling", "program": "dft", "known_error": "In our tests on 11 semiconductors with no atom heavier than tellurium, r²SCAN's split-off energies were typically 5% under the measured ones (in Carrier and Wei, arXiv:cond-mat/0403409), while its gaps are usually too narrow, and its spin splittings have had only one test against measurement (Sakano et al., arXiv:1205.3005)."}, "notes": ["The bands, and so the gap, were made self-consistent with spin–orbit coupling, with no atom moved.", "The crystal has an inversion, which with time reversal keeps every level twofold, so no band's spins are split.", "Coordinates of k are in the reciprocal axes of the conventional cell."], "caution": "The crystal's structure or ground state is in some doubt; see the notes after the results.", "values": {"r²SCAN_gap_without_the_coupling_eV": 0.47, "r²SCAN_gap_with_the_coupling_eV": 0.47, "valence_top_at": "zone-boundary point k = (0.5, 0.5, 0)", "conduction_bottom_at": "Γ", "valence_spin_splitting_meV": 0, "valence_spin_splitting_coefficient_α_eV_Å": 0, "conduction_spin_splitting_meV": 0, "conduction_spin_splitting_coefficient_α_eV_Å": 0}, "structure": {"cell": {"a": 9.205, "c": 16.582}, "sites": [["Cs", "4c", 0, 0, 0], ["Cs", "16l", 0.1844, 0.6844, 0.1314], ["P", "8h", 0.4116, 0.9116, 0], ["I", "4a", 0, 0, 0.25]], "relaxed_in": "r²SCAN+rVV10", "starting_structure": "a calculated one from the Alexandria database"}, "ground_state": {"method": "r²SCAN+rVV10", "program": "dft", "energy_above_hull_meV_per_atom": 9, "magnetic_order": "none"}, "notes_on_the_results": {"notes": ["Without the coupling, neither edge is a threefold level that lies clear of the other bands, so no split-off energy is given.", "The remaining notes are on the crystal's structure and ground state.", "In r²SCAN+rVV10, a gap as narrow as this crystal's is often half the real one, or less."]}, "run_times": {"this_property": ["r²SCAN single point, 2 runs (16 atoms): 6 s (16 k-points) and 24 s (75 k-points) on 4 vCPUs.", "r²SCAN single point with band energies, 2 runs (16 atoms, 32 k-points): 16 s (bands at 15 k-points) and 66 s (bands at 39 k-points) on 4 vCPUs (Intel Xeon).", "r²SCAN+SOC single point with band energies (16 atoms, 3×3×3 k-mesh, with a search for the band edges over many further k-points): 11 s on 16 vCPUs (AMD EPYC).", "Together these used 10 vCPU-minutes."]}}